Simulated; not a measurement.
{"formula": "GdBi2O4At", "space_group": "P4/mmm", "property": "refractive index and optical absorption", "method": {"name": "r²SCAN by independent particles, moved to HSE06's gap, without excitons, local fields, phonons or spin–orbit coupling", "program": "dft", "known_error": "In our test on PbTe, whose gap spin–orbit coupling nearly closes, this method falsely made it a solar cell of 28% efficiency."}, "notes": ["Spin–orbit coupling, which is left out, may change the gap and this spectrum.", "The onsets share the error of HSE06's gap. In our tests on 56 compounds of Tl, Pb or Bi, HSE06 without spin–orbit coupling missed the measured gap by 0.5 eV on average, and was usually too wide.", "The remaining notes are on the crystal's structure and ground state.", "Nearly all the compounds of At from which the hull is built are copies of like elements' compounds, so a missing competing phase is likelier than usual.", "Spin–orbit coupling, left out unless a result names it, is strong in At. In our r²SCAN tests it raised four astatides' formation energies by 0.2 eV per At atom, lowered KAtF₄'s by as much, and narrowed the astatides' gaps by up to 0.9 eV.", "The ground state's two gaps alone don't show whether spin–orbit coupling has inverted the bands.", "With spin–orbit coupling a gap in r²SCAN is usually too narrow, unless the bands are inverted, so it needn't be nearer the real one than the gap without.", "r²SCAN can choose the wrong magnetic order, or give one to a crystal that really has none."], "caution": "Some of these results are doubtful; see the notes after them.", "values": {"refractive_index_at_long_wavelengths": 2.57, "electronic_permittivity": 6.61, "refractive_index_at_589_nm": 2.84, "refractive_index_at_589_nm_by_polarisation": {"across c": 2.94, "along c": 2.66}, "birefringence_at_long_wavelengths": 0.145, "birefringence_at_589_nm": 0.278, "abbe_number": null, "onset_of_direct_absorption_at_1_per_μm_eV": 1.83, "onset_above_band_gap_eV": 0.63, "onset_of_direct_absorption_at_10_per_μm_eV": 3.17, "direct_absorption_at_589_nm_per_μm": 4.1, "efficiency_of_an_ideal_solar_cell_0.5_μm_thick_by_direct_absorption_percent": 15.1}, "structure": {"cell": {"a": 3.95, "c": 9.862}, "sites": [["Gd", "1a", 0, 0, 0], ["Bi", "2h", 0.5, 0.5, 0.2512], ["O", "4i", 0, 0.5, 0.1423], ["At", "1b", 0, 0, 0.5]], "relaxed_in": "r²SCAN", "starting_structure": "a guess, made by putting other elements into another crystal's structure, with its cell estimated from like compounds, by learned potentials and a fit to DFT's volumes"}, "ground_state": {"method": "r²SCAN", "program": "dft", "energy_above_hull_meV_per_atom": 0, "magnetic_order": "antiferromagnetic", "kind_of_order_is_decided_in_this_method": false}, "notes_on_the_results": {"notes": ["Spin–orbit coupling takes much of r²SCAN's gap, so this spectrum, which lacks it, may be far from the real one.", "Every transition is moved up by 0.34 eV, which makes the least direct gap 1.81 eV, as in HSE06. The band gap in HSE06 is 1.20 eV, and without phonons nothing is absorbed between the two.", "The transition across r²SCAN's least direct gap is allowed: its Kane energy 2|p|²/m is 5.16 eV, as a mean over polarisations (7.7 across c and 0.00 along c). That is summed over the 2 transitions within about 0.03 eV of the lowest.", "Some polarisation reaches 1 per μm at 1.82 eV, and at 2.64 eV all of them do, a spread of 0.83 eV. By axis, it is first reached at 1.82 eV across c and 2.64 eV along c.", "Up to 9 eV, the mean ε₂, smoothed by 0.1 eV, has a peak of 11 at 5.7 eV.", "Light of 589 nm lies above the direct gap, so the index there is the real part of a complex one, which we haven't tested and which can change fast with the wavelength. The mean index doesn't rise from 656 nm to 486, where it is 2.86 and 2.80, so it has no Abbe number.", "Sunlight (AM1.5G) offers 39.9 mA/cm² above the band gap of 1.20 eV, of which a film 500 nm thick on a mirror, with no reflection at its front, absorbs 18.5 by direct transitions. With only the radiative loss of a perfect absorber with that gap, a film's efficiency would be 15.1%. With so indirect a gap a real film also absorbs with a phonon's help, as silicon does, and could be far more efficient.", "In a magnet one shift for all transitions is crude, and those within an ion's own shell, which colour many such crystals, are missing. With Bi and At, spin–orbit coupling could lower the edge by anything from almost nothing to about 1.2 eV, and no value from this spectrum is corrected for that. If p, d or f levels of Bi and At form a band edge, spin–orbit coupling mixes them, which can shrink the spread between polarisations. r²SCAN misplaces the f levels of Gd, so the transitions from or to them are unreliable.", "The remaining notes are on the crystal's structure and ground state.", "The magnetic order is undecided, since the lowest states are too close to rank with confidence.", "At its size, the gap in r²SCAN is typically 20 to 40% too narrow, by our tests, and can be under half the real one."]}, "run_times": {"this_property": ["HSE06 single point with band energies (16 atoms, 32 k-points, bands at 1 k-point, spin-polarised): 77 s on 16 vCPUs (Intel Xeon).", "PBEsol+U single point (16 atoms, 9 k-points, spin-polarised): 12 s on 4 vCPUs (Intel Xeon).", "HSE06 single point (16 atoms, 32 k-points, spin-polarised): 23 s on 16 vCPUs (Intel Xeon).", "r²SCAN single point with independent-particle optics, 2 runs (16 atoms, 128 k-points, spin-polarised): 2.0 min (1 k-point for the optics, 47 empty bands) and 27 min (84 empty bands, k·p interpolation between the k-points) on 4 vCPUs (Intel Xeon).", "Together these used 2.4 vCPU-hours."]}}